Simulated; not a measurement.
{"formula": "K3CdB5O10", "space_group": "P2_1/c", "property": "a calculation that gave no result", "of": "a U for most anions' p and metals' d shells, and the gap", "method": {"name": "ACBN0, starting from the crystal as relaxed in r²SCAN", "program": "Octopus 16.4", "in_general": "ACBN0 gives most anions' p shells and most metals' filled or filling d shells a U, from their Hartree–Fock energy, self-consistently in PBEsol without spin–orbit coupling. Its orbitals aren't orthogonalised, which can change gaps by 1 eV. A magnet starts from its ground state's order, and its orbitals' states aren't searched. On 67 crystals, four magnetic, our tests missed measured gaps by 0.5 eV on average, and by up to 2.4. Our own scripts read the gaps from them."}, "notes": ["Its times may leave out other runs that it had begun."], "structure": {"cell": {"a": 7.563, "b": 18.825, "c": 8.364, "beta": 120.75}, "sites": [["K", "4e", 0.1064, 0.0778, 0.132], ["K", "4e", 0.1334, 0.0636, 0.6959], ["K", "4e", 0.3076, 0.7471, 0.0735], ["Cd", "4e", 0.4113, 0.5891, 0.3638], ["B", "4e", 0.0251, 0.1858, 0.3461], ["B", "4e", 0.2748, 0.2178, -0.0123], ["B", "4e", 0.3558, 0.5718, 0.9839], ["B", "4e", 0.3765, 0.565, 0.7007], ["B", "4e", 0.4003, 0.1544, 0.5513], ["O", "4e", 0.07, 0.2415, 0.8836], ["O", "4e", 0.1619, 0.6667, 0.2866], ["O", "4e", 0.1802, 0.1372, 0.4466], ["O", "4e", 0.2748, 0.5462, 0.0815], ["O", "4e", 0.2811, 0.5457, 0.8017], ["O", "4e", 0.3275, 0.5279, 0.5452], ["O", "4e", 0.3057, 0.1477, 0.0033], ["O", "4e", 0.4298, 0.2319, 0.5656], ["O", "4e", 0.5024, 0.6246, 0.0487], ["O", "4e", 0.5067, 0.6226, 0.7608]], "relaxed_in": "r²SCAN", "starting_structure": "a measured one from the Crystallography Open Database"}, "notes_on_the_results": {"notes": ["The calculation was stopped at our limit on time or memory, which doesn't show that ACBN0 fails here."]}, "run_times": {"this_calculation": ["Octopus, PBEsol ACBN0 self-consistent DFT+U ground state, unfinished (76 atoms, 2×2×2 k-mesh, 46×48×112 real-space grid): 38 min on 60 vCPUs (Intel Xeon)."]}}